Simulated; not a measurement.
{"formula": "AgAu6Sn", "space_group": "Amm2", "property": "electric field gradients and quadrupole couplings", "method": {"name": "r²SCAN", "program": "dft", "known_error": "These runs use's own PAW data, which differ from the ground state's."}, "notes": ["The gradients are for atoms at rest. Vzz is the tensor's principal value of largest size. A coupling is the size of eQVzz/h, for the isotope's tabulated quadrupole moment Q (Stone, IAEA, INDC(NDS)-0833, 2021). A site's number counts its element's sites in the structure's order.", "Spin–orbit coupling is left out, which can move the gradients at and beside Au and Sn. In our tests it moved some heavy elements' by next to nothing, and Bi's in Bi₂Se₃ by over half."], "caution": "Some of these results are doubtful; see the notes after them.", "values": {"sites": {"Ag": {"Vzz_1e21_V_per_m2": 1.78, "asymmetry": 0.93}, "Au1": {"Vzz_1e21_V_per_m2": -4.76, "asymmetry": 0.8, "Vzz_axis": "along b", "isotope": "197Au", "quadrupole_coupling_size_MHz": 63.0, "highest_NQR_line_MHz": 34.7}, "Au2": {"Vzz_1e21_V_per_m2": -1.36, "asymmetry": 0.47, "Vzz_axis": "along a", "isotope": "197Au", "quadrupole_coupling_size_MHz": 18.0, "highest_NQR_line_MHz": 9.34}, "Au3": {"Vzz_1e21_V_per_m2": -5.55, "asymmetry": 0.6, "Vzz_axis": "at 65° to its shortest bond (to Ag)", "isotope": "197Au", "quadrupole_coupling_size_MHz": 73.4, "highest_NQR_line_MHz": 38.9}, "Au4": {"Vzz_1e21_V_per_m2": 8.0, "asymmetry": 0.17, "Vzz_axis": "towards a neighbouring Sn", "isotope": "197Au", "quadrupole_coupling_size_MHz": 106, "highest_NQR_line_MHz": 53.1}, "Sn": {"Vzz_1e21_V_per_m2": 1.58, "asymmetry": 0.28}}}, "structure": {"cell": {"a": 4.273, "b": 8.045, "c": 8.458}, "sites": [["Ag", "2a", 0, 0, 0], ["Au", "2a", 0, 0, 0.4843], ["Au", "2b", 0.5, 0, 0.2388], ["Au", "4d", 0, 0.2509, 0.2406], ["Au", "4e", 0.5, 0.2446, 0.9858], ["Sn", "2b", 0.5, 0, 0.7328]], "relaxed_in": "r²SCAN", "starting_structure": "a calculated one from the Alexandria database"}, "ground_state": {"method": "r²SCAN", "program": "dft", "energy_above_hull_meV_per_atom": 53, "magnetic_order": "none"}, "notes_on_the_results": {"notes": ["At Au2, a coarser mesh of k-points changes the gradient by 10%.", "By Löwdin's projections in the DFT code, Au1's d orbitals hold 9.76 electrons, and dxy + dx²−y² − (dxz + dyz)/2 − dz² is −0.02, with z along the axis of Vzz; Au3's d orbitals hold 9.75 electrons, and dxy + dx²−y² − (dxz + dyz)/2 − dz² is −0.02, with z along the axis of Vzz; Au4's d orbitals hold 9.75 electrons, and dxy + dx²−y² − (dxz + dyz)/2 − dz² is +0.05, with z along the axis of Vzz. These counts move charge from anions to cations, so they compare only between sites with like neighbours, and to about 0.03 electron. A positive imbalance makes Vzz more positive, but uneven p orbitals, which aren't counted, often outweigh it.", "The gradient at Au1, Au2, Au3 and Au4 is less sure than the known error says. Those of linear gold(I) were 11 to 38% too small, and those of square-planar gold(III) up to 1.9 mm/s off, most of all where the measured one is near zero.", "At Ag and Sn, a coarser mesh of k-points may change the gradient by up to a quarter, or by 0.04 × 10²¹ V/m² where it is small.", "Where the asymmetry is near 1, Vzz's sign and axis say little.", "The remaining notes are on the crystal's structure and ground state.", "Another structure of this formula, one from Alexandria in space group P-6m2, lies 22 meV per atom below the crystal."]}, "run_times": {"this_property": ["r²SCAN single point with electric field gradients (8 atoms, 2,600 k-points): 2.1 min on 4 vCPUs (Intel Xeon).", "r²SCAN single point with electric field gradients on a coarser k-mesh as a check (8 atoms, 1,296 k-points): 3.1 min on 4 vCPUs (Intel Xeon).", "r²SCAN single point (8 atoms, 588 k-points): 2.0 min on 4 vCPUs (Intel Xeon).", "Together these used 29 vCPU-minutes."]}}